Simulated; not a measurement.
{"material": "amorphous Ge₃₂Te₅₀Se₁₃S₅", "nominal_atomic_percent": {"Ge": 32.0, "S": 5.0, "Se": 13.0, "Te": 50.0}, "how_its_cells_were_made": "A learned potential (a NEP) cooled 6 melts of about 100 atoms (starting temperature 1200 K) at 0.7 K/ps, under 0.3 GPa, and another, PET-MAD, annealed them. VASP, in r²SCAN+rVV10 without spin, then relaxed each glass's atoms and volume at 0 K. The melts were cooled under a load, which was chosen to bring six trial glasses near their measured densities. So fast a quench leaves more disorder than a real glass has, and the composition may really crystallise or unmix.", "cell": "Number 1 of 6. One cell's values scatter about the glass's.", "atoms_in_the_cell": {"Ge": 32, "S": 5, "Se": 13, "Te": 50}, "structure": {"method": "A learned potential's quench, last relaxed in r²SCAN+rVV10 by our DFT code.", "cubic_cell_side_angstrom": 14.727, "positions_angstrom": {"Ge": [[7.18, 9.99, 3.4], [8.72, 3.13, 10.56], [11.36, 9.98, 8.14], [5.62, 6.89, 3.84], [1.72, 9.55, 0.57], [5.34, 11.08, 12.33], [7.29, 1.69, 5.55], [12.49, 5.11, 3.07], [7.41, 4.92, 7.49], [1.95, 0.73, 7.58], [2.97, 11.93, 9.18], [12.94, 12.72, 6.23], [12.3, 2.03, 12.49], [13.82, 7.31, 13.59], [9.48, 2.75, 5.55], [0.22, 1.61, 0.78], [4.05, 2.65, 0.28], [2.66, 1.69, 3.67], [7.87, 3.89, 14.25], [5.29, 8.74, 0.52], [6.52, 4.44, 2.97], [8.04, 8.45, 9.07], [1.23, 4.35, 11.95], [13.7, 3.45, 8.89], [10.37, 6.68, 0.88], [10.01, 11.29, 1.26], [9.69, 12.24, 6.11], [10.36, 14.72, 0.19], [7.45, 13.72, 3.41], [13.4, 8.09, 4.04], [5.68, 1.7, 12.16], [11.2, 7.14, 9.61]], "S": [[14.68, 6.24, 3.21], [12.69, 9.01, 9.55], [1.44, 13.41, 8.43], [11.18, 13.76, 5.33], [3.59, 2.07, 12.78]], "Se": [[12.31, 10.41, 5.98], [9.3, 8.21, 11.02], [6.27, 1.26, 3.44], [6.7, 8.57, 5.25], [9.8, 8.27, 7.39], [11.11, 7.28, 3.2], [9.46, 10.74, 3.55], [9.23, 4.81, 9.0], [7.45, 8.57, 1.5], [6.0, 5.06, 0.67], [12.52, 5.74, 0.15], [6.51, 3.76, 11.26], [1.35, 7.35, 14.31]], "Te": [[2.9, 2.36, 9.38], [12.92, 9.78, 13.5], [6.01, 6.93, 8.38], [4.71, 11.23, 0.08], [3.67, 13.08, 11.51], [2.57, 8.76, 7.14], [5.89, 7.4, 13.09], [0.05, 1.9, 3.41], [7.17, 10.98, 8.92], [10.84, 1.84, 7.6], [10.59, 3.99, 12.19], [10.4, 12.28, 8.98], [10.39, 1.71, 3.34], [14.16, 9.91, 2.08], [0.47, 5.22, 5.54], [3.79, 5.9, 5.56], [11.98, 12.91, 1.38], [3.53, 4.21, 3.26], [4.38, 8.87, 11.34], [8.14, 12.75, 0.1], [7.46, 13.89, 6.2], [13.83, 13.03, 12.53], [14.06, 6.28, 11.24], [14.34, 1.57, 6.92], [1.42, 9.94, 9.8], [13.02, 13.13, 8.85], [0.22, 13.13, 4.62], [4.81, 11.09, 7.41], [12.42, 2.14, 0.4], [3.6, 8.02, 2.34], [1.34, 3.85, 0.01], [14.64, 2.02, 11.17], [1.16, 10.62, 4.22], [9.36, 3.92, 1.92], [11.11, 14.45, 12.26], [12.41, 4.97, 6.02], [8.96, 5.34, 5.41], [7.87, 11.83, 12.19], [0.04, 7.54, 7.05], [10.32, 9.2, 14.28], [1.44, 4.64, 8.58], [3.68, 0.35, 5.69], [5.41, 11.86, 3.49], [5.72, 2.94, 7.16], [5.62, 14.71, 10.16], [3.36, 0.19, 1.63], [0.98, 13.95, 0.01], [8.82, 0.87, 9.19], [6.91, 1.3, 14.4], [1.32, 11.11, 12.53]]}}, "density": {"method": "The volume that VASP's r²SCAN+rVV10 gave after the learned potential's quench.", "known_error": "It was about 4% under the measured density in 32 chalcogenide glasses and films.", "g_per_cm3": 5.14}, "thermal_conductivity": {"method": "Calculated by the harmonic theory of Allen and Feldman, in r²SCAN+rVV10 without spin, by our plane-wave PAW DFT code. That relaxed the cell's atoms again at its volume, to 0.003 eV/Å, and found its force constants by perturbation theory, at 300 eV and Γ. They were interpolated to 4×4×4 wavevectors, with the long-ranged forces of the Born charges. A mode's diffusivity sums its couplings to the others by the heat flux, and we gave that sum's delta function a Gaussian's standard deviation of 0.32 meV, which is four spacings of the lower half of the modes. The modes have Bose–Einstein statistics, and the structure is frozen at every temperature. Anharmonicity, the long free paths of sound waves, any electrons' heat and a film's interfaces are left out.", "known_error": "It usually reads low, and it failed its check on changes. For about 35 chalcogenide glasses and films at room temperature, it gave a median of about 0.75 of the measured value, and 0.6 to 1.15 for eight in ten. Most bulk selenides read about 0.7, as did Ge₂Sb₂Te₅, the best-measured film, while one laboratory's films and two Te-rich glasses mostly read high. It followed the changes among bulk Ge–Ga–Se glasses, but among like tellurides it did worse than assuming none. Other temperatures are unchecked, and many such glasses soften or crystallise below 600 K.", "at_300_k_w_per_m_k": 0.143, "along_x_y_and_z_at_300_k_w_per_m_k": [0.14, 0.144, 0.146], "by_temperature_w_per_m_k": {"100 K": 0.134, "150 K": 0.14, "200 K": 0.142, "250 K": 0.143, "300 K": 0.143, "400 K": 0.144, "500 K": 0.144, "600 K": 0.144}}, "dielectric_response": {"method": "Perturbation theory in r²SCAN+rVV10 by our DFT code, on one shifted k-point, with the ions' part from the harmonic modes at Γ. One soft mode can dominate that part in a cell.", "known_error": "These weren't checked against measurements, and defect levels in a quenched cell's gap can inflate them. In 99 chalcogenide cells the electronic constant was a median 6% above that of a method in VASP, and the static one 9%. In this cell, the program warned that the k-points may be too few for this response.", "electronic_dielectric_constant": 14.8, "static_dielectric_constant": 34.6, "mean_born_charges_e": {"Ge": 2.35, "S": -2.19, "Se": -2.09, "Te": -0.74}}, "run_times": ["r²SCAN+rVV10 relaxation, perturbation theory with a field and Allen–Feldman sums in our DFT code (100 atoms): 1,150 s on 16 vCPUs (AMD EPYC)."]}